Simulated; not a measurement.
{"formula": "Ti3WN4", "space_group": "Pm-3m", "property": "electron–phonon coupling and superconductivity", "method": {"name": "An attempt at harmonic phonons and their coupling to the electrons by linear response in PBEsol, with spin–orbit coupling", "program": "dft", "known_error": "In our tests on 11 heavy superconductors it gave 0.4 to 3.4 times the measured transition temperatures, and typically 0.8 times."}, "notes": ["The second relaxation has no spin–orbit coupling.", "It's in PBEsol since the DFT code's linear response in r²SCAN doesn't take spin–orbit coupling."], "structure": {"cell": {"a": 4.253}, "sites": [["Ti", "3c", 0, 0.5, 0.5], ["W", "1a", 0, 0, 0], ["N", "1b", 0.5, 0.5, 0.5], ["N", "3d", 0.5, 0, 0]], "relaxed_in": "r²SCAN", "starting_structure": "an ordered model of a disordered alloy, made by putting other elements into a structure from the Materials Project or the Crystallography Open Database and relaxing it with the learned potential PET-OMat"}, "values": {"electron_phonon_coupling_lambda": null, "superconducting_temperature_K": null}, "ground_state": {"method": "r²SCAN", "program": "dft", "energy_above_hull_meV_per_atom": 138, "magnetic_order": "none"}, "notes_on_the_results": {"notes": ["No value is given. In PBEsol it has an imaginary harmonic phonon, of 11.8i meV at Γ. The crystal may distort, or be held by its atoms' own motion, or the functional may be wrong. Over the three modes of that frequency, N has 47% of the atoms' mean square displacement, Ti 42% and W 11%. Of the mean square motion between N and its nearest neighbours (Ti and W), nearly all is across the bonds. The run stops at the first phonon past about 2.5i meV, so any that it hadn't reached may be more strongly imaginary. For the linear response, the crystal was first relaxed again in PBEsol, where its volume is 1.9% smaller."]}, "run_times": {"this_property": ["PBEsol single point, 2 runs (8 atoms): 5 s (108 k-points) and 6 s (1,372 k-points) on 4 vCPUs (AMD EPYC).", "PBEsol relaxation (8 atoms, 500 k-points, 5 steps): 7 s on 4 vCPUs (AMD EPYC).", "PBEsol+SOC DFPT electron–phonon coupling with its ground state, Boltzmann resistivity and Eliashberg equations, stopped early after an imaginary phonon (8 atoms, 9×9×9 k-mesh, 3×3×3 q-mesh): 1.8 min on 60 vCPUs (Intel Xeon).", "Together these used 1.8 vCPU-hours."]}}